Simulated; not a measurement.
{"formula": "BaAuInSn2", "space_group": "Imm2", "property": "Mössbauer parameters", "of": {"nucleus": "119Sn"}, "method": {"name": "r²SCAN", "program": "dft", "known_error": "In our tests its isomer shifts missed 27 measured ones by 0.12 mm/s on average, and its splittings were typically a quarter off, and too large for tin(II)."}, "notes": ["The parameters are for atoms at rest. Velocities are for the γ ray of 23.87 keV. The splitting has the sign of eQVzz, for the excited level's tabulated quadrupole moment Q of −132 mb (Stone, IAEA, INDC(NDS)-0833, 2021). A site's number counts its element's sites in the structure's order.", "The isomer shift is against CaSnO₃ or SnO₂, from the density at the nucleus by a straight line that is fitted to the measured shifts of 27 sites. How well it ranks similar crystals hasn't been tested.", "Spin–orbit coupling is left out, which can move the gradients at and beside Au, In and Sn. In our tests it moved some heavy elements' by next to nothing, and Bi's in Bi₂Se₃ by over half."], "values": {"sites": {"Sn1": {"isomer_shift_mm_per_s": 2.09, "quadrupole_splitting_mm_per_s": -0.67, "Vzz_1e21_V_per_m2": 8.0, "asymmetry": 0.2, "Vzz_axis": "along b"}, "Sn2": {"isomer_shift_mm_per_s": 2.31, "quadrupole_splitting_mm_per_s": -1.28, "Vzz_1e21_V_per_m2": 14.6, "asymmetry": 0.59, "Vzz_axis": "along b"}}, "mean_isomer_shift_mm_per_s": 2.2}, "structure": {"cell": {"a": 4.902, "b": 5.038, "c": 11.487}, "sites": [["Ba", "2a", 0, 0, 0], ["Au", "2a", 0, 0, 0.3638], ["In", "2b", 0, 0.5, 0.2561], ["Sn", "2a", 0, 0, 0.6006], ["Sn", "2b", 0, 0.5, 0.7495]], "relaxed_in": "r²SCAN", "starting_structure": "a calculated one from the Alexandria database"}, "ground_state": {"method": "r²SCAN", "program": "dft", "energy_above_hull_meV_per_atom": 1, "magnetic_order": "none"}, "notes_on_the_results": {"notes": ["By Löwdin's projections, Sn1's valence shell holds 1.40 s and 2.78 p electrons, of which the p orbital along the axis of Vzz holds 0.85 electrons, and the two across it 0.97 each on average; Sn2's valence shell holds 1.51 s and 2.62 p electrons, of which the p orbital along the axis of Vzz holds 0.72 electrons, and the two across it 0.95 each on average. These counts move charge from anions to cations, so they compare only between sites with like neighbours, and to about 0.03 electron. In our tests such counts followed large changes of a gradient, but not always those of about 10%. In a few test crystals an s electron was worth about +3.6 mm/s of shift, and a p electron −0.4."]}, "run_times": {"this_property": ["r²SCAN single point with electric field gradients (5 atoms, 3,087 k-points): 25 s on 16 vCPUs (AMD EPYC).", "r²SCAN single point with electric field gradients (5 atoms, 1,600 k-points): 41 s on 4 vCPUs (AMD EPYC).", "r²SCAN single point (5 atoms, 600 k-points): 27 s on 4 vCPUs (AMD EPYC).", "Together these used 11 vCPU-minutes."]}}